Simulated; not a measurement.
{"formula": "Eu2NbVO6", "space_group": "P2_1/c", "property": "effective masses", "method": {"name": "r²SCAN+U without spin–orbit coupling or phonons, as the bare bands' conductivity masses, averaged over each edge's carriers at 300 K", "program": "The DFT code and BoltzTraP2 26.3.1"}, "notes": ["A carrier's mass is the harmonic mean over directions.", "The distance to the next band is the least at one k-point, among the states within 0.1 eV of the edge.", "Spin–orbit coupling on its heavy atoms can change the masses markedly.", "The moments are held in their order, which a real crystal may have lost at 300 K. Another order, even of nearly the same energy, can halve or double a heavy mass.", "Values are capped at 50 mₑ. A heavier mass is only rough, and the interpolation's noise can make it far too light.", "These masses can depend strongly on the U, and with the same U two codes differed by a quarter in one of our tests. Real carriers in such a crystal may hop as small polarons, which are left out.", "The remaining notes are on the crystal's structure and ground state.", "r²SCAN can make the volume of a compound of divalent Eu 5% too small.", "r²SCAN puts europium's filled 4f states too high, so the real gap may be much wider than r²SCAN's.", "r²SCAN+U can choose the wrong magnetic order, or give one to a crystal that really has none."], "caution": "Some of these results are doubtful; see the notes after them.", "values": {"electron_mass_mₑ": 11, "electron_masses_by_direction_mₑ": {"at 12° from a": 9.5, "at 12° from the normal to the ab plane": 11, "along b": 14}, "electron_density_of_states_mass_mₑ": 10, "effective_density_of_conduction_states_at_300_K_per_cm3": 7.9e+20, "conduction_bottom_at": "Γ", "distance_to_the_next_conduction_band_of_its_spin_eV": 0.68, "hole_mass_mₑ": 40, "hole_masses_by_direction_mₑ": {"at 17° from the normal to the bc plane": 32, "at 17° from c": 36, "along b": "over 50"}, "hole_density_of_states_mass_mₑ": 19, "effective_density_of_valence_states_at_300_K_per_cm3": 2.1e+21, "valence_top_at": "Γ", "distance_to_the_next_valence_band_of_its_spin_eV": 0.07}, "structure": {"cell": {"a": 5.559, "b": 5.65, "c": 9.636, "beta": 125.02}, "sites": [["Eu", "4e", 0.263, 0.0445, 0.7527], ["Nb", "2a", 0, 0, 0], ["V", "2d", 0.5, 0, 0.5], ["O", "4e", 0.1713, 0.0176, 0.2468], ["O", "4e", 0.2501, 0.7177, 0.0412], ["O", "4e", 0.323, 0.2094, 0.039]], "relaxed_in": "r²SCAN+U (U = 1 eV on V)", "starting_structure": "a guess, made by putting other elements into another crystal's structure, and relaxing or resizing it with learned potentials"}, "ground_state": {"method": "r²SCAN+U", "program": "dft", "energy_above_hull_meV_per_atom": 0, "magnetic_order": "antiferromagnetic"}, "notes_on_the_results": {"notes": ["Holes, whose edge lies at Γ: 32.1 mₑ at 17° from the normal to the bc plane, 36.0 at 17° from c and 59 along b, with a harmonic mean of 39.6. Their density-of-states mass, with all bands and valleys, is 18.9 mₑ. At the edge's own wavevector, the next band of its spin lies 0.24 eV lower. Among the states within 0.1 eV of the edge, that vertical distance falls to about 0.07 eV.", "The gap of these bands, 0.11 eV, is well under HSE06's, 0.60, so their edges may be other states than the real ones, or have other shapes.", "The real crystal may be a metal, without these band edges.", "r²SCAN+U puts europium's filled 4f states too high, so the holes here may be theirs where a real crystal's aren't.", "The remaining notes are on the crystal's structure and ground state.", "The lowest calculated mixture of competing phases rests on the fitted energy of V, with which that metal's compounds are usually off by 0.1 eV for each of its atoms, and seldom by over 0.3. Alloys and other metal-rich compounds of V are left out in r²SCAN+U, and one of them might lower the mixture."], "on_the_method": {"known_error": "We have no test on magnets or on bands as narrow as its electrons' and holes', whose masses depend strongly on the functional and the U, and whose real carriers often hop as small polarons."}}, "run_times": {"this_property": ["r²SCAN+U single point with band energies, 4 runs (20 atoms, 400 k-points, spin-polarised): from 95 s (bands at 110 k-points) to 3.9 min (bands at 320 k-points) on 16 vCPUs (Intel Xeon), summing to 11 min.", "BoltzTraP2, band interpolation and Boltzmann transport (20 atoms, 26 bands, 374 irreducible k-points): 9 s on 4 vCPUs (AMD EPYC).", "Together these used 3.1 vCPU-hours."]}}